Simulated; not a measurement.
{"series": "The size of H on a site of N in metals", "what_changes": "the host", "about": "These values are gathered from the members' own records, and the series may have further members that aren't given here. A pair of members is compared in the methods that have both. The methods disagree on it if two put it in opposite orders, each by more than any stated margin, and it's otherwise too close to tell if one is within that margin. Signs are counted likewise. A percentage is null where the mean size is within the margin. Agreement between methods doesn't show that they're right.", "quantities": [{"quantity": "the relaxation volume, in Å³", "methods_and_checks": ["Plane-wave PAW DFT, from supercells' stresses, with each method on its own lattice. On about 4×4×4 k-points the main method (PBEsol, or RPBE in Fe, Co and Ni) missed 63 measured volumes of solutes and vacancies in elemental metals by just over 25% of their mean size on average, with every clear sign right, which narrowly fails a mark that was set beforehand. It was worst in iron and for both vacancies that were checked, whose contractions came out about twice the measured ones. No compound was checked. The series' departures from straight lines depend on the k-mesh, and are unsure."], "members": [{"member": "WC-type TaN", "PBEsol": 1.1, "r²SCAN": 1.4, "RPBE": 1.5}, {"member": "rock-salt TiN", "PBEsol": -0.4, "r²SCAN": -0.4, "RPBE": -0.3}, {"member": "rock-salt ZrN", "PBEsol": 0.0, "r²SCAN": 0.0, "RPBE": 0.0}], "agreement": {"margin": 0.7, "all methods": {"on_each_member's_sign": {"agree": 1, "disagree": 0, "too_close_to_tell": 2}, "on_each_pair's_order": {"agree": 2, "disagree": 0, "too_close_to_tell": 1}}, "r²SCAN against PBEsol": {"on_each_member's_sign": {"agree": 1, "disagree": 0, "too_close_to_tell": 2}, "on_each_pair's_order": {"agree": 2, "disagree": 0, "too_close_to_tell": 1}, "mean_difference": 0.1, "mean_absolute_difference_as_percent_of_the_mean_size": null, "mean_absolute_difference_in_changes_between_members_as_percent_of_their_mean_size": 20.0}, "RPBE against PBEsol": {"on_each_member's_sign": {"agree": 1, "disagree": 0, "too_close_to_tell": 2}, "on_each_pair's_order": {"agree": 2, "disagree": 0, "too_close_to_tell": 1}, "mean_difference": 0.167, "mean_absolute_difference_as_percent_of_the_mean_size": null, "mean_absolute_difference_in_changes_between_members_as_percent_of_their_mean_size": 26.7}}}]}